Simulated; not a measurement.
{"formula": "Tl2PdI4", "space_group": "P4/mmm", "property": "spin–orbit splittings at the band edges", "method": {"name": "r²SCAN with spin–orbit coupling", "program": "dft", "known_error": "In our tests on 11 semiconductors with no atom heavier than tellurium, r²SCAN's split-off energies were typically 5% under the measured ones (in Carrier and Wei, arXiv:cond-mat/0403409), while its gaps are usually too narrow, and its spin splittings have had only one test against measurement (Sakano et al., arXiv:1205.3005)."}, "notes": ["The bands, and so the gap, were made self-consistent with spin–orbit coupling, with no atom moved.", "The crystal has an inversion, which with time reversal keeps every level twofold, so no band's spins are split.", "The remaining notes are on the crystal's structure and ground state.", "With spin–orbit coupling a gap in r²SCAN+rVV10 is usually too narrow, so it needn't be nearer the real one than the gap without."], "caution": "The crystal's structure or ground state is in some doubt; see the notes after the results.", "structure": {"cell": {"a": 7.894, "c": 4.441}, "sites": [["Tl", "2e", 0, 0.5, 0.5], ["Pd", "1a", 0, 0, 0], ["I", "4j", 0.2358, 0.2358, 0]], "relaxed_in": "r²SCAN+rVV10", "starting_structure": "a calculated one, made by putting other elements into a structure from the Materials Project or the Crystallography Open Database and relaxing it with the learned potential PET-OMat"}, "values": {"r²SCAN_gap_without_the_coupling_eV": 0.61, "r²SCAN_gap_with_the_coupling_eV": 0.48, "valence_top_at": "Γ", "conduction_bottom_at": "M", "valence_spin_splitting_meV": 0, "valence_spin_splitting_coefficient_α_eV_Å": 0, "conduction_spin_splitting_meV": 0, "conduction_spin_splitting_coefficient_α_eV_Å": 0}, "ground_state": {"method": "r²SCAN+rVV10", "program": "dft", "energy_above_hull_meV_per_atom": 35, "magnetic_order": "none"}, "notes_on_the_results": {"notes": ["Without the coupling, neither edge is a threefold level that lies clear of the other bands, so no split-off energy is given.", "The remaining notes are on the crystal's structure and ground state.", "In our tests on compounds of Rh, Ir, Pd, Pt or Au with oxygen or a halogen, so narrow a gap in r²SCAN+rVV10 was typically 45 to 65% narrower than HSE06's, which may itself be too wide."]}, "run_times": {"this_property": ["r²SCAN single point, 2 runs (7 atoms): 7 s (45 k-points) and 29 s (160 k-points) on 4 vCPUs (Intel Xeon).", "r²SCAN single point with band energies, 3 runs (7 atoms, 80 k-points): from 19 s (bands at 6 k-points) to 48 s (bands at 72 k-points) on 4 vCPUs (Intel Xeon), summing to 95 s.", "r²SCAN+SOC single point with band energies (7 atoms, 54 k-points, with a search for the band edges over many further k-points): 8 s on 16 vCPUs (Intel Xeon).", "Together these used 11 vCPU-minutes."]}}